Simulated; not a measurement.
{"formula": "Rh5Zn4In", "space_group": "P4/mmm", "property": "relaxed structure and formation energy", "method": {"name": "r²SCAN", "program": "dft", "known_error": "On alloys and other crystals with few anions or none in our tests, it missed measured formation enthalpies by 0.05 eV per atom and volumes by 1.5% on average. Its competing phases and elements may have used any of our builds. Put on one zero, their energies agreed within 0.13 meV per atom in nine of ten, but about one magnetic run in fifty ended in another state."}, "notes": ["A learned potential took the relaxation's first steps, and DFT finished it. No distortion of lower symmetry was looked for, except any that an order of spins or orbitals brings, so the crystal may be unstable against one.", "The hull is built from a list of measured and predicted phases of these elements, in the same method. Most of those were relaxed by a learned potential and then loosely by DFT, which in a few left the potential's cell as it was.", "In our tests the cohesive energies of 22 transition metals missed by 0.4 eV per atom on average, and a compound carries its elements' errors in proportion.", "The states at the Fermi level are averaged over about 0.1 eV.", "A label such as Rh1 counts that element's sites, in the structure's order.", "The formation energy is relative to fcc Rh, hcp Zn and tetragonal In.", "Our list of phases has no other structure of this formula, so none was compared."], "structure": {"cell": {"a": 3.036, "c": 15.096}, "sites": [["Rh", "1a", 0, 0, 0], ["Rh", "2g", 0, 0, 0.1937], ["Rh", "2g", 0, 0, 0.3883], ["Zn", "2h", 0.5, 0.5, 0.0966], ["Zn", "2h", 0.5, 0.5, 0.2893], ["In", "1d", 0.5, 0.5, 0.5]], "relaxed_in": "r²SCAN", "before_relaxation": {"source": "a calculated one from the Alexandria database", "space_group": "P4/mmm", "cell": {"a": 3.074, "c": 15.261}, "sites": [["Rh", "1a", 0, 0, 0], ["Rh", "2g", 0, 0, 0.1939], ["Rh", "2g", 0, 0, 0.3888], ["Zn", "2h", 0.5, 0.5, 0.0967], ["Zn", "2h", 0.5, 0.5, 0.2897], ["In", "1d", 0.5, 0.5, 0.5]]}}, "values": {"formation_energy_eV_per_atom": -0.459, "energy_above_hull_meV_per_atom": 6, "cohesive_energy_eV_per_atom": 4.01, "band_gap_eV": 0.0, "states_at_fermi_level_per_eV_per_atom": 0.41, "unenhanced_sommerfeld_coefficient_mJ_per_K2_per_mol_of_atoms": 0.96, "density_g_per_cm3": 10.63, "volume_Å3_per_atom": 13.92, "magnetic_order": "none", "dimensions_of_bonding": 3, "is_polar": false, "nearest_neighbours_Å": {"Rh–Zn": 2.59, "Rh–In": 2.73}, "neighbours": {"Rh1": "8 Zn at 2.60 Å and 6 Rh (2 at 2.92 and 4 at 3.04 Å)", "Rh2": "8 Zn (4 at 2.59 and 4 at 2.60 Å) and 6 Rh (1 at 2.92, 1 at 2.94 and 4 at 3.04 Å)", "Rh3": "4 Zn at 2.62 Å, 4 In at 2.73 Å and 5 Rh (1 at 2.94 and 4 at 3.04 Å)", "Zn1": "8 Rh at 2.60 Å and 6 Zn (1 at 2.91, 1 at 2.92 and 4 at 3.04 Å)", "Zn2": "8 Rh (4 at 2.59 and 4 at 2.62 Å) and 5 Zn (1 at 2.91 and 4 at 3.04 Å)", "In": "8 Rh at 2.73 Å and 4 In at 3.04 Å"}, "shortest_distances_of_other_pairs_Å": {"Zn–In": 3.18}, "lowest_mixture_of_other_formulas": [{"formula": "RhZn", "space_group": "Pm-3m", "share_of_atoms": 0.6, "formation_energy_eV_per_atom": -0.436, "structure_is_from": "the Materials Project"}, {"formula": "Rh2ZnIn", "space_group": "Fm-3m", "share_of_atoms": 0.4, "formation_energy_eV_per_atom": -0.507, "structure_is_from": "the Materials Project"}], "energy_above_that_mixture_meV_per_atom": 6}, "notes_on_the_results": {"notes": ["The relaxed crystal is itself among the listed phases, one from Alexandria.", "No lower state came from starting with parallel spins."]}, "run_times": {"relaxation_and_ground_state": ["The learned potential PET-MAD, first guess at the structure, which DFT may not use (10 atoms): 19 s on 4 vCPUs (AMD EPYC).", "r²SCAN single point, 5 runs (10 atoms): from 9 s (256 k-points, light settings) to 15 s (256 k-points, spin-polarised, light settings) on 4 vCPUs (AMD EPYC), summing to 65 s.", "r²SCAN relaxation (10 atoms, 288 k-points, 4 steps): 15 s on 4 vCPUs (AMD EPYC).", "r²SCAN single point with band energies (10 atoms, 324 k-points, bands at 162 k-points): 8 s on 16 vCPUs (AMD EPYC).", "Together these used 8.7 vCPU-minutes."]}}